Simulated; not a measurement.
{"formula": "FeP4", "space_group": "P2_1/c", "property": "point defect", "of": {"defect": "As on P's site", "site": ["P", "4e", 0.0725, 0.7249, 0.8644]}, "method": {"name": "HSE06 supercell at one k-point, with the atoms held where r²SCAN left them after a search in PBEsol, and corrected for its size", "program": "VASP 6.6.1, with our DFT code for the band gap and the permittivities, and pydefect 0.10.1 for the correction", "known_error": "This sort of defect wasn't checked systematically, but donors' levels deeper than 0.1 eV were 0.3 eV from measured ones on average, and anion vacancies' 0.5 eV."}, "notes": ["VASP then ran HSE06 on one of the defect's structures and on the perfect cell, with the atoms held. Those are the states that were stable in r²SCAN or might become so, and the hybrid hasn't tested any other charge. The valence-band top is the perfect cell's highest level, moved by r²SCAN's step from its k-point to the true top, and the gap of 2.0 eV is HSE06's by our DFT code.", "An electron that might trap itself beside it wasn't sought. Only the nearest neighbours are listed, so longer bonds may be left out.", "HSE06 may make the gap of a non-magnetic compound of Fe far too wide, as it does pyrite's by over 1 eV, so levels may lie nearer one edge or both than is given.", "The remaining notes are on the crystal's structure and ground state.", "A real form can lie above another if it is made at high pressure or temperature. DFT can also misrank two forms, as r²SCAN puts rutile above anatase, and hcp Co above bcc.", "r²SCAN puts the magnetic metals Cr, Fe and Co too low in energy beside many of their compounds, so one that has been made can seem unstable, most of all where that element is among its competing phases.", "The gap in r²SCAN is typically 20 to 30% too narrow, by our tests."], "caution": "The crystal's structure or ground state is in some doubt; see the notes after the results.", "structure": {"cell": {"a": 4.615, "b": 13.641, "c": 6.997, "beta": 101.57}, "sites": [["Fe", "2a", 0, 0, 0], ["Fe", "4e", 0.1426, 0.1695, 0.3812], ["P", "4e", 0.0725, 0.7249, 0.8644], ["P", "4e", 0.1961, 0.5535, 0.2506], ["P", "4e", 0.2636, 0.6129, 0.6953], ["P", "4e", 0.3455, 0.1072, 0.1465], ["P", "4e", 0.3686, 0.056, 0.5706], ["P", "4e", 0.4927, 0.2195, 0.9686]], "relaxed_in": "r²SCAN", "starting_structure": "a calculated one from the Materials Project"}, "values": {"host_band_gap_eV": 2.04, "stable_charges": [0], "transition_levels": []}, "ground_state": {"method": "r²SCAN", "program": "our DFT code", "energy_above_hull_meV_per_atom": 6, "magnetic_order": "none"}, "notes_on_the_results": {"notes": ["Charges from +2 to −2 were calculated, in a supercell of 120 atoms whose images lie 10.4 Å apart. There, at one mean-value k-point, away from Γ, VASP relaxed 17 defect structures with PBEsol, and then, with r²SCAN, the best at each charge that the defect held. A relaxation stops, often at its first step in the second functional, once it is predicted to gain under 4 meV more in the first or 8 meV in the second, and that gain is counted. One that runs out of steps may have up to 50 meV left. The size correction (after Kumagai and Oba) uses a static permittivity of 19 to 21 by axis. Of three sites it is on the one that is lowest at a charge of 0, by 0.20 and 0.33 eV in PBEsol. Its other charges were started only there, and on another site its levels may differ. Of the six sites that P has, only three were calculated.", "The defect is neutral at every Fermi level, with no level found in the gap. No positive state was found to be stable in the gap. No negative state was found to be stable in the gap.", "Counting from the valence-band top, the study from r²SCAN's energies, in the same gap, has no level in the gap.", "At a charge of 0, it has 2 P at 2.31 to 2.34 Å and 2 Fe at 2.37 Å, where P had 2 P at 2.23 Å and 2 Fe at 2.32 Å.", "The remaining notes are on the crystal's structure and ground state.", "The crystal lies 6 meV per atom above another structure of this formula, a measured one (COD 1539808) in space group C2/c."]}, "run_times": {"this_property": ["Our DFT code, r²SCAN single point (30 atoms, 20 k-points): 12 s on 4 vCPUs (Intel Xeon 6975P-C).", "Our DFT code, HSE06 single point with band energies (30 atoms, 36 k-points, bands at 7 k-points): 5.0 min on 32 vCPUs (AMD EPYC).", "Our DFT code, r²SCAN single point with band energies (30 atoms, 56 k-points, bands at 4 k-points): 18 s on 4 vCPUs (AMD EPYC).", "Our DFT code, r²SCAN DFPT Γ-point phonons, permittivity and Born charges with their ground state (30 atoms, 56 k-points, further k-points of its own for the field's response): 2.9 min on 16 vCPUs (AMD EPYC).", "pydefect, finite-size charge corrections, 12 runs: 2 to 4 s each on 4 vCPUs (AMD EPYC), summing to 35 s.", "Its runs, timed or not, include those on the perfect crystal, and the semilocal search for the defect's structures."]}}